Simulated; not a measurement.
{"formula": "V2MoPd9", "space_group": "P4/mmm", "property": "electric field gradients and quadrupole couplings", "method": {"name": "r²SCAN", "program": "dft", "known_error": "In our tests on 74 crystals, none a known magnet or with a U, 83 quadrupole couplings lay typically 10% from the measured ones, but small ones can be far off, and in four salts with nearly degenerate d orbitals Fe's Mössbauer splittings were mostly 1.6 to 3 times too large."}, "notes": ["The gradients are those of the magnetic state, whose order, uneven filling of the orbitals or slight distortion can give a site a gradient or an asymmetry that the structure's symmetry forbids.", "The remaining notes are on the crystal's structure and ground state.", "r²SCAN can give a metal moments that are too large, or that the real one lacks, and can choose the wrong order."], "caution": "Some of these results are doubtful; see the notes after them.", "structure": {"cell": {"a": 3.911, "c": 11.612}, "sites": [["V", "2g", 0, 0, 0.3379], ["Mo", "1a", 0, 0, 0], ["Pd", "1c", 0.5, 0.5, 0], ["Pd", "2e", 0, 0.5, 0.5], ["Pd", "2h", 0.5, 0.5, 0.3331], ["Pd", "4i", 0, 0.5, 0.1672]], "relaxed_in": "r²SCAN", "starting_structure": "a calculated one from the Alexandria database"}, "values": {"sites": null}, "ground_state": {"method": "r²SCAN", "program": "dft", "energy_above_hull_meV_per_atom": 38, "magnetic_order": "antiferromagnetic"}, "notes_on_the_results": {"notes": ["The gradients are for atoms at rest. Vzz is the tensor's principal value of largest size, in 10²¹ V/m², and η its asymmetry. C_Q is the size of eQVzz/h, for ⁵¹V, which has spin 7/2 and Q = −52 mb (Stone, IAEA, INDC(NDS)-0833, 2021). A site's number counts its element's sites in the structure's order. None is given as a value, since a gradient at V didn't settle.", "The gradient at V didn't settle, since its Vzz of about +0.24 changes by 1.53 on a coarser mesh of k-points.", "Vzz at other sites: Mo +0.01, Pd1 −6.05, Pd2 −6.46, Pd3 −5.91, Pd4 −5.91. Vzz at Mo is unsure, since it changes much with the k-points.", "At another element's site that isn't called unsure, a coarser mesh of k-points may change the gradient by up to a quarter, or by 0.04 × 10²¹ V/m² where it is small."]}, "run_times": {"this_property": ["r²SCAN single point with electric field gradients, 2 runs (24 atoms, spin-polarised): 2.5 min (243 k-points) and 5.8 min (512 k-points) on 16 vCPUs (Intel Xeon)."]}}